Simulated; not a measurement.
{"formula": "LuCo3", "space_group": "R-3m", "property": "relaxed structure and ground state", "method": {"name": "B3LYP", "program": "dft", "in_general": "The crystal is relaxed with density functional theory in a plane-wave PAW code, using B3LYP, a hybrid functional that was fitted to molecules, with a fifth of exact exchange, with spin. DFT starts from a learned potential's guess (PET-MAD or PET-OMat) where that lies near the starting structure, and from the starting structure too where the guess goes far. A few collinear magnetic orders are tried wherever a moment survives, and the relaxation keeps the starting symmetry unless such an order lowers it. All this is at 0 K, for perfectly ordered crystals, without zero-point energy, spin–orbit coupling, a Hubbard U or long-range dispersion forces. Here r²SCAN relaxes each crystal first and searches its magnetic orders. B3LYP then relaxes it again on a coarser k-mesh, and its energy is corrected to the usual mesh by the change that r²SCAN shows between the two. In HSE06, where we tested it, that leaves an error of about 2 meV per atom in an insulator, and up to 20 in a metal. Where both functionals give a crystal no moments and a gap of over 0.15 eV, and r²SCAN shows that the coarser mesh displaces its structure, that is corrected in the same way.", "caveats": ["In a magnetic alloy or element, B3LYP has several states of the d orbitals, and one of lower symmetry may lie below this one. In our tests in HSE06 one did in four of eight such metals, by 0.04 to 0.21 eV per atom. Opposed spins can themselves lower the symmetry and reach such a state, so the difference between the two orders may be off by as much.", "The hcp Co that was compared keeps the crystal's symmetry. In our tests in HSE06, a state of its d orbitals with lower symmetry lay up to 0.11 eV per atom below that, though still above fcc Co."]}, "notes": ["In a magnetic alloy or element, B3LYP has several states of the d orbitals, and one of lower symmetry may lie below this one. In our tests in HSE06 one did in four of eight such metals, by 0.04 to 0.21 eV per atom. Opposed spins can themselves lower the symmetry and reach such a state, so the difference between the two orders may be off by as much.", "B3LYP began from r²SCAN's result, and ran on a coarser k-mesh. Its energy is corrected to the usual mesh by the change that r²SCAN shows between the two, which in a metal leaves it uncertain by 5 to 20 meV per atom.", "The hcp Co that was compared keeps the crystal's symmetry. In our tests in HSE06, a state of its d orbitals with lower symmetry lay up to 0.11 eV per atom below that, though still above fcc Co."], "structure": {"cell": {"a": 5.15, "c": 23.816}, "sites": [["Lu", "3a", 0, 0, 0], ["Lu", "6c", 0, 0, 0.1395], ["Co", "3b", 0, 0, 0.5], ["Co", "6c", 0, 0, 0.3254], ["Co", "18h", 0.1714, 0.8286, 0.2502]], "relaxed_in": "B3LYP", "starting_structure": "a calculated one from the Materials Project", "before_relaxation": {"space_group": "R-3m", "cell": {"a": 4.92, "c": 24.166}, "sites": [["Lu", "3a", 0, 0, 0], ["Lu", "6c", 0, 0, 0.1397], ["Co", "3b", 0, 0, 0.5], ["Co", "6c", 0, 0, 0.3346], ["Co", "18h", 0.1652, 0.8348, 0.2514]]}}, "values": {"volume_Å3_per_atom": 15.19, "density_g_per_cm3": 9.61, "formation_energy_eV_per_atom": -0.164, "band_gap_eV": 0.0, "magnetic_order": "ferromagnetic", "net_spin_moment_μB_per_formula_unit": 4.17, "largest_atomic_spin_moment_μB": 1.93}, "notes_on_the_results": {"notes": ["Relaxed LuCo₃: space group R-3m, 12 atoms in the primitive cell, 15.19 Å³ per atom, 9.61 g/cm³", "Neighbours: Lu1 has 18 Co (6 at 2.98 and 12 at 3.25 Å) and 2 Lu at 3.32 Å. Lu2 has 12 Co (6 at 2.90, 3 at 3.04 and 3 at 3.05 Å) and 4 Lu (3 at 3.24 and 1 at 3.32 Å). Co1 has 6 Co at 2.46 Å and 6 Lu at 3.04 Å [icosahedron]. Co2 has 9 Co (3 at 2.35, 3 at 2.60 and 3 at 3.00 Å) and 3 Lu at 2.98 Å. Co3 has 7 Co at 2.35 to 2.65 Å and 5 Lu (2 at 2.90, 1 at 3.05 and 2 at 3.25 Å) [icosahedron].", "Formation energy: −0.164 eV per atom, from hcp Lu (space group P6_3/mmc, ferromagnetic in the lowest state that our search found in B3LYP, unlike the real metal) and ferromagnetic fcc Co (space group Fm-3m; B3LYP puts this form 191 meV per atom lower than hcp Co).", "Magnetism: ferromagnetic, with a net moment of 4.17 μB per formula unit (μ₀M = 0.799 T). The moments within atomic spheres, whose radii are about 0.4 of each atom's shortest bond and so grow with it, are Lu1 −0.31, Lu2 −0.31, Co1 1.93, Co2 1.92, Co3 1.75 μB. The opposed moments on Lu are too small to count in the order's name, and over 0.5 μB they would make it ferrimagnetic. r²SCAN searched the magnetic orders from 14 collinear starts, and its best with opposed spins was then relaxed in B3LYP too. In B3LYP that lies 49 meV per Co above parallel spins, give or take 27 on these k-meshes. In r²SCAN itself, the best order with opposed spins lies 68 meV per Co above parallel spins.", "r²SCAN had relaxed the crystal to 14.01 Å³ per atom.", "Band gap (B3LYP): none, so it is a metal."]}, "run_times": {"this_calculation": ["r²SCAN single point, 6 runs: from 21 s (12 atoms, 64 k-points, spin-polarised) to 74 s (12 atoms, 196 k-points, spin-polarised, light settings) on 4 vCPUs (Intel Xeon), summing to 4.0 min.", "r²SCAN single point, 7 runs (spin-polarised): from 11 s (24 atoms, 98 k-points, light settings) to 3.3 min (24 atoms, 338 k-points) on 16 vCPUs, summing to 6.1 min.", "r²SCAN relaxation (12 atoms, 256 k-points, spin-polarised, 9 steps): 5.4 min on 16 vCPUs (Intel Xeon).", "r²SCAN single point, 4 runs (12 atoms, spin-polarised, light settings): from 1.7 min to 6.5 min (both of those: 196 k-points) on 4 vCPUs (Intel Xeon), summing to 12 min.", "r²SCAN single point, 6 runs (spin-polarised): from 28 s (24 atoms, 98 k-points, light settings) to 7.9 min (12 atoms, 196 k-points, light settings) on 16 vCPUs, summing to 13 min.", "r²SCAN relaxation, 4 runs (spin-polarised): from 22 s (12 atoms, 256 k-points, 2 steps) to 92 s (24 atoms, 128 k-points, 6 steps) on 16 vCPUs (Intel Xeon), summing to 3.6 min.", "B3LYP single point, 4 runs (spin-polarised): from 6.3 min (12 atoms, 98 k-points) to 30 min (24 atoms, 49 k-points) on 32 vCPUs, summing to 67 min.", "B3LYP single point, with its SCF unconverged (24 atoms, 49 k-points, spin-polarised): 3.0 min on 32 vCPUs (Intel Xeon).", "B3LYP relaxation, 2 runs (spin-polarised): 21 min (12 atoms, 98 k-points, 10 steps) and 67 min (24 atoms, 49 k-points, 8 steps) on 32 vCPUs (AMD EPYC).", "Together these used 93 vCPU-hours."]}}